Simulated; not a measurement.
{"formula": "Sc2CoIn", "space_group": "P4/mmm", "property": "magnetic ground state among collinear orders", "method": {"name": "r²SCAN", "program": "dft", "known_error": "On metals of V to Ni other than oxides and halides in our tests, it told rightly whether a magnet has a net moment or is an antiferromagnet in 82 of 96, made strong magnets' net moments 14% too large on average, and gave moments to 13 of 22 that have no magnetic order."}, "notes": ["The moments are spins alone, and a site's is that within a sphere whose radius is about 0.4 of its atom's shortest bond.", "Moments that are too large can reverse the polarisation's sign, as they do in iron.", "In our tests r²SCAN made most magnetic metals' net moments too large, a few by over half. A weak moment can be several times too large, and even a large one may not be real."], "caution": "Some of these results are doubtful; see the notes after them.", "structure": {"cell": {"a": 3.276, "c": 7.12}, "sites": [["Sc", "2g", 0, 0, 0.2111], ["Co", "1c", 0.5, 0.5, 0], ["In", "1d", 0.5, 0.5, 0.5]], "relaxed_in": "r²SCAN", "starting_structure": "a calculated one from the Open Quantum Materials Database"}, "values": {"magnetic_order": "ferromagnetic", "kind_of_order_is_decided_in_this_method": false, "net_moment_μB_per_formula_unit": 1.01, "magnetisation_T": 0.15, "site_moments_μB": {"Sc": -0.16, "Co": 1.58, "In": 0.03}, "spin_polarisation_at_fermi_level_percent": -9, "list_of_orders": [{"order": "parallel spins", "energy_meV_per_magnetic_atom": 0}, {"order": "spins opposed in none of the Co–Co pairs at 3.28 Å, none at 4.64 Å and all at 7.08 Å", "energy_meV_per_magnetic_atom": 7.5}, {"order": "spins opposed in 1/4 of the Co–Co pairs at 3.28 Å, half at 4.64 Å and all at 7.08 Å", "energy_meV_per_magnetic_atom": 58}, {"order": "spins opposed in half of the Co–Co pairs at 3.28 Å, all at 4.64 Å and none at 7.08 Å", "energy_meV_per_magnetic_atom": 100}, {"order": "spins opposed in all of the Co–Co pairs at 3.28 Å, none at 4.64 Å and all at 7.08 Å", "energy_meV_per_magnetic_atom": 159}]}, "ground_state": {"method": "r²SCAN", "program": "dft", "energy_above_hull_meV_per_atom": 0}, "notes_on_the_results": {"notes": ["By their coarse meshes of k-points, the list's energies can be several meV off.", "The polarisation is averaged over about 0.1 eV, and is negative since it favours the minority spin.", "The magnetic order is undecided, since the lowest states are too close to rank with confidence. One of them has opposed spins and no net moment, and the values are for another.", "This is the lowest state found from nine collinear starts. The list's distances and energies, per Co, are from rougher runs with fewer k-points, on the structure relaxed from parallel spins. With the two compared states relaxed and with the full k-points, the best other state lies 3.7 meV per Co higher. The list leaves out further states, from +101 up."]}}